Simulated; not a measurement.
{"formula": "Mn3SnN", "space_group": "Pm-3m", "property": "altermagnetism and spin splitting", "method": {"name": "r²SCAN", "program": "dft", "known_error": "Its classing of a given order agreed with a second analysis for all 137 antiferromagnets in our tests, so it is as sure as the calculated order and structure."}, "notes": ["In the calculated order, spins are opposed in half of the Mn–Mn pairs at 2.89 Å and in all at 4.09 Å. The real crystal's pattern can be another.", "The values leave out spin–orbit coupling.", "The remaining notes are on the crystal's structure and ground state.", "A non-collinear magnetic order, of which none was calculated, may be lower.", "r²SCAN can give a metal moments that are too large, or that the real one lacks, and can choose the wrong order.", "r²SCAN's large moments on Mn made several metals' volumes over 5% too large in our tests."], "caution": "The crystal's structure or ground state is in some doubt; see the notes after the results.", "values": {"is_altermagnet": false, "largest_spin_moment_within_a_sphere_μB": 3.17}, "measured": ["Measured: ordered moment 2.5 μB (powder, for Mn, 250 K, neutron diffraction)."], "structure": {"cell": {"a": 4.087}, "sites": [["Mn", "3c", 0, 0.5, 0.5], ["Sn", "1a", 0, 0, 0], ["N", "1b", 0.5, 0.5, 0.5]], "relaxed_in": "r²SCAN", "starting_structure": "a calculated one from the Materials Project"}, "ground_state": {"method": "r²SCAN", "program": "dft", "energy_above_hull_meV_per_atom": 0, "magnetic_order": "antiferromagnetic", "kind_of_order_is_decided_in_this_method": false}, "notes_on_the_results": {"notes": ["It isn't an altermagnet, since a translation takes one spin's atoms to the other's, which makes the two spins' bands the same at every k-point. None of the orders that were searched is one.", "The remaining notes are on the crystal's structure and ground state.", "The magnetic order is undecided, since the lowest states are too close to rank with confidence.", "In its magnetic order, a distortion strains the crystal by up to 2.7%, which is averaged out in the structure that is given."]}}